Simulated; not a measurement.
{"formula": "CsFe3(SeO3)2F6", "space_group": "P-3m1", "property": "Bader charges", "method": {"name": "r²SCAN+U (U = 2.5 eV on Fe), with Bader's analysis of the density", "program": "our DFT code", "known_error": "In our tests on over 100 crystals, our DFT code's and VASP's mean charges of an element differed by 0.01 e in the median, and by about 0.3 e at most, in perchlorates, where our DFT code's match a calculation with all the electrons."}, "notes": ["Sites are numbered by element in the order of the structure's list, and are given only where an element's atoms differ by 0.05 e or more.", "A Bader charge is not an oxidation state: in a salt it's usually smaller, and in an alloy it also counts how the atoms share the space.", "Our own script averages the atoms' charges, and gives any maximum of the density on a bond between two like atoms of a non-metal or metalloid to those atoms.", "The remaining notes are on the crystal's structure and ground state.", "In our tests on oxides, the gap in r²SCAN with a U missed measured ones by 0.5 eV on average, and was about as often too wide as too narrow.", "r²SCAN+U can choose the wrong magnetic order, or give one to a crystal that really has none."], "caution": "The crystal's structure or ground state is in some doubt; see the notes after the results.", "values": {"mean_charges_e": {"Cs": 0.92, "Fe": 2.09, "Se": 2.11, "O": -1.14, "F": -0.76}, "charges_of_unlike_sites_e": {"Fe1": 2.17, "Fe2": 2.06}, "mean_basin_volumes_Å3": {"Cs": 36.7, "Fe": 7.4, "Se": 15.3, "O": 16.0, "F": 14.4}}, "structure": {"cell": {"a": 5.48, "c": 10.598}, "sites": [["Cs", "1a", 0, 0, 0], ["Fe", "1b", 0, 0, 0.5], ["Fe", "2d", "1/3", "2/3", 0.2775], ["Se", "2d", "1/3", "2/3", 0.7436], ["O", "6i", 0.4917, 0.5083, 0.8202], ["F", "6i", 0.1667, 0.8333, 0.3947]], "relaxed_in": "r²SCAN+U (U = 2.5 eV on Fe)", "starting_structure": "a calculated one from the Open Quantum Materials Database"}, "ground_state": {"method": "r²SCAN+U", "program": "our DFT code", "energy_above_hull_meV_per_atom": 0, "magnetic_order": "ferrimagnetic", "kind_of_order_is_decided_in_this_method": false}, "notes_on_the_results": {"notes": ["The remaining notes are on the crystal's structure and ground state.", "The magnetic order is undecided, since the lowest states are too close to rank with confidence."]}, "run_times": {"this_property": ["Our DFT code, r²SCAN+U single point with Bader charges (18 atoms, 196 k-points, spin-polarised): 27 s on 16 vCPUs (AMD EPYC)."]}}